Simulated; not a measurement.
{"formula": "K2Na(NH2)3", "space_group": "P4_2/m", "property": "spin–orbit splittings at the band edges", "method": {"name": "r²SCAN with spin–orbit coupling", "program": "dft", "known_error": "In our tests on 11 semiconductors with no atom heavier than tellurium, r²SCAN's split-off energies were typically 5% under the measured ones (in Carrier and Wei, arXiv:cond-mat/0403409), while its gaps are usually too narrow, and its spin splittings have had only one test against measurement (Sakano et al., arXiv:1205.3005)."}, "notes": ["The bands, and so the gap, were made self-consistent with spin–orbit coupling, with no atom moved.", "The crystal has an inversion, which with time reversal keeps every level twofold, so no band's spins are split.", "The remaining notes are on the crystal's structure and ground state.", "The gap in r²SCAN is typically 20 to 30% too narrow, by our tests."], "values": {"r²SCAN_gap_without_the_coupling_eV": 2.61, "r²SCAN_gap_with_the_coupling_eV": 2.61, "valence_top_at": "M", "conduction_bottom_at": "Γ", "valence_spin_splitting_meV": 0, "valence_spin_splitting_coefficient_α_eV_Å": 0, "conduction_spin_splitting_meV": 0, "conduction_spin_splitting_coefficient_α_eV_Å": 0}, "structure": {"cell": {"a": 6.995, "c": 12.298}, "sites": [["K", "2a", 0, 0, 0], ["K", "2f", 0.5, 0.5, 0.25], ["K", "4i", 0, 0.5, 0.152], ["Na", "4j", 0.3647, 0.3287, 0], ["N", "4j", 0.2749, 0.6599, 0], ["N", "8k", 0.1894, 0.7324, 0.3356], ["H", "8k", 0.0611, 0.668, 0.3521], ["H", "8k", 0.1512, 0.8344, 0.2802], ["H", "8k", 0.2501, 0.2927, 0.4351]], "relaxed_in": "r²SCAN", "starting_structure": "a measured one from the Crystallography Open Database"}, "ground_state": {"method": "r²SCAN", "program": "dft", "energy_above_hull_meV_per_atom": 0, "magnetic_order": "none"}, "notes_on_the_results": {"notes": ["Without the coupling, neither edge is a threefold level that lies clear of the other bands, so no split-off energy is given."]}, "run_times": {"this_property": ["r²SCAN+SOC single point with band energies (48 atoms, 16 k-points, with a search for the band edges over many further k-points): 19 s on 16 vCPUs (AMD EPYC)."]}}